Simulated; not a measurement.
{"material": "amorphous Ge₁₉Se₇₃S₈", "family": "infrared chalcogenide glasses", "design": {"base": "Se", "second": "Ge", "second_percent": 19, "third": "S", "third_percent": 8, "fourth": null, "fourth_percent": 0}, "nominal_atomic_percent": {"Ge": 19.0, "S": 8.0, "Se": 73.0}, "method": "One cell of this glass, which learned potentials quenched from the melt and DFT then relaxed. One cell's values scatter about the glass's. The melts were cooled under a load, which was chosen to bring six trial glasses near their measured densities. So fast a quench leaves more disorder than a real glass has, and the composition may really crystallise or unmix. VASP then calculated the cells in r²SCAN+rVV10 at one k-point, without spin. A cell counts as relaxed if no force is over 0.15 eV/Å. A learned potential proposes how the ions follow a strain or a field, and directions in which it slides are pinned. That can leave one cell's modulus a fifth too high. The moduli are Voigt's averages, an upper bound. Neighbours are counted within 0.4 Å of the sum of their covalent radii but not across four-membered rings, and their means are over the atoms. The mean bond length averages each kind of bond's median. The formation energy is from the elements' crystals and molecules, whose runs had their own cutoff and k-meshes, with no correction. The electrons' responses are plain r²SCAN's. The spectrum is of independent electrons on a finer mesh, with the empty bands raised by HSE06's shift. Tauc's line is fitted where α is 100,000 to 400,000 per cm. The index is at 1550 nm, from that spectrum alone. The index leaves out the defects' absorption, below the Tauc gap or under 0.25 eV in r²SCAN. A nearly gapless cell's index can be a fifth from the others'.", "check_against_measurements": {"summary": "Against measurements on chalcogenide films and glasses, this method's mean error, and its root-mean-square error in a change, were: density 3% low and 4% (32 cases, and 1 with no value); Young's modulus 14% low and 20% (32 cases); index 7% high and 11% (18 cases); dielectric constant κ 4% high and 24% (8 cases, and 2 with no value); Tauc gap 22% low and 29% (27 cases). Over amorphous materials of all sorts, they were 1% high and 2% for 50 bond lengths, and 1% high and 13% for 53 coordination numbers. Between like materials the Tauc gap did no better than predicting no change. There were too few cases to judge dielectric constant κ. No formation energy or thermal conductivity was compared.", "properties": {"density": {"bar": "met", "least_change_taken_as_resolved": "10%"}, "Young's modulus": {"bar": "missed, with an error in a change of 20%, against a bar of 13% and 44% for predicting no change", "least_change_taken_as_resolved": "22%"}, "refractive index": {"bar": "missed, with an error in a change of 11%, against a bar of 3.5% and 22% for predicting no change", "least_change_taken_as_resolved": "13%"}, "mean bond length": {"bar": "missed, with an error in a change of 2.7% among films, against a bar of 2% and 22% for predicting no change", "least_change_taken_as_resolved": "4%"}, "mean coordination number": {"bar": "missed, with an error in a change of 13% (15% among films), against a bar of 10% and 69% for predicting no change", "least_change_taken_as_resolved": "17%"}}, "failed": {"Tauc gap, between like materials": "an error in a change of 29%, against a bar of 9% and 24% for predicting no change"}}, "atoms_in_the_cell": {"Ge": 19, "S": 8, "Se": 73}, "density_g_per_cm3": 4.017, "youngs_modulus_gpa": 12.005, "mean_coordination": 2.38, "mean_bond_length_angstrom": 2.352, "formation_energy_ev_per_atom": -0.092, "static_dielectric_constant": 7.205, "refractive_index": 2.434, "tauc_gap_ev": 1.746, "bulk_modulus_gpa": 9.88, "shear_modulus_gpa": 4.626, "electronic_dielectric_constant": 5.891, "hse06_gap_between_levels_at_gamma_ev": 1.989, "failures": [], "structure_from_the_learned_potential": {"cubic_cell_side_angstrom": 14.383, "positions_angstrom": {"Ge": [[2.193, 8.797, 8.504], [2.967, 11.989, 8.453], [9.943, 2.387, 2.976], [10.756, 3.414, 0.22], [14.335, 8.011, 4.298], [1.113, 0.489, 4.68], [6.916, 2.911, 5.47], [5.591, 13.806, 0.683], [5.624, 9.778, 7.343], [13.925, 12.993, 12.479], [0.716, 1.889, 7.371], [11.472, 8.21, 3.439], [5.894, 11.144, 2.159], [8.447, 11.184, 8.875], [7.169, 9.481, 13.631], [6.986, 12.116, 12.083], [11.363, 12.657, 10.195], [2.87, 5.633, 9.871], [5.237, 3.609, 9.507]], "S": [[10.123, 4.453, 2.115], [6.023, 5.715, 3.637], [7.629, 12.877, 10.094], [2.857, 10.328, 9.973], [10.236, 7.167, 9.553], [4.731, 2.488, 5.463], [12.565, 9.038, 5.204], [1.206, 6.989, 9.352]], "Se": [[4.235, 3.089, 11.632], [9.566, 6.994, 14.321], [12.801, 7.201, 11.778], [12.014, 12.438, 13.771], [7.974, 7.483, 12.653], [9.201, 8.114, 6.236], [12.826, 4.596, 6.555], [4.586, 0.299, 5.888], [2.744, 1.448, 0.186], [10.817, 12.913, 6.793], [7.208, 9.165, 8.987], [8.768, 11.188, 13.303], [1.374, 11.9, 13.501], [3.526, 4.349, 8.001], [11.164, 8.704, 14.317], [10.557, 10.52, 9.643], [0.039, 0.915, 12.401], [6.689, 9.508, 5.23], [2.226, 13.758, 9.859], [2.566, 1.449, 8.858], [10.967, 0.007, 8.596], [9.542, 7.025, 4.205], [4.037, 12.056, 1.018], [13.214, 6.887, 2.533], [4.831, 1.578, 1.342], [2.036, 8.063, 12.611], [11.428, 1.793, 4.691], [1.144, 2.22, 1.68], [7.665, 1.878, 3.463], [2.092, 4.068, 11.466], [12.848, 4.45, 14.168], [1.193, 6.437, 5.618], [2.284, 7.521, 0.533], [6.552, 5.606, 9.693], [14.381, 10.679, 0.632], [8.594, 12.221, 6.703], [7.408, 2.836, 13.772], [12.508, 7.123, 9.429], [0.484, 11.328, 2.833], [6.298, 1.598, 8.862], [5.192, 12.108, 7.633], [14.165, 14.239, 6.57], [3.09, 5.345, 0.392], [6.064, 14.186, 12.773], [10.797, 3.493, 6.196], [1.461, 2.742, 5.291], [6.808, 4.672, 0.757], [10.662, 1.185, 1.06], [1.82, 11.335, 6.462], [7.387, 12.988, 1.986], [0.335, 9.818, 7.452], [4.788, 6.85, 10.662], [12.265, 1.814, 11.813], [14.292, 8.967, 12.204], [13.619, 12.018, 10.354], [4.929, 10.83, 4.26], [1.694, 9.491, 3.618], [5.438, 10.317, 12.253], [3.919, 8.165, 7.036], [14.324, 0.425, 2.597], [3.223, 13.804, 4.21], [9.329, 3.65, 12.699], [12.89, 4.069, 11.831], [6.849, 5.288, 5.677], [10.631, 13.629, 12.255], [13.757, 3.556, 8.438], [10.809, 9.927, 1.912], [6.674, 9.021, 1.508], [5.284, 5.921, 13.957], [4.339, 7.075, 3.682], [8.073, 2.309, 7.516], [9.504, 6.228, 7.771], [2.37, 5.747, 3.682]]}}, "structure_relaxed_by_dft": {"cubic_cell_side_angstrom": 14.517, "positions_angstrom": {"Ge": [[2.182, 8.918, 8.538], [2.945, 12.119, 8.535], [10.056, 2.479, 2.968], [10.892, 3.488, 0.187], [0.0, 8.042, 4.332], [1.164, 0.559, 4.649], [6.968, 3.103, 5.471], [5.748, 13.991, 0.739], [5.662, 9.96, 7.424], [14.024, 12.995, 12.717], [0.796, 1.906, 7.377], [11.633, 8.218, 3.518], [5.954, 11.301, 2.203], [8.503, 11.357, 9.006], [7.206, 9.604, 13.789], [7.104, 12.264, 12.267], [11.502, 12.701, 10.364], [2.799, 5.716, 9.868], [5.196, 3.723, 9.551]], "S": [[10.269, 4.543, 2.088], [6.012, 5.888, 3.576], [7.747, 13.044, 10.279], [2.818, 10.441, 10.045], [10.304, 7.211, 9.675], [4.795, 2.611, 5.469], [12.744, 9.024, 5.294], [1.145, 7.102, 9.337]], "Se": [[4.192, 3.23, 11.685], [9.473, 7.039, 0.047], [12.921, 7.099, 11.872], [12.094, 12.484, 13.992], [8.034, 7.618, 12.787], [9.334, 8.219, 6.308], [12.697, 4.366, 6.814], [4.651, 0.42, 5.863], [2.924, 1.479, 0.16], [10.874, 13.125, 6.962], [7.261, 9.329, 9.055], [8.85, 11.285, 13.518], [1.324, 11.838, 13.699], [3.517, 4.44, 8.002], [11.23, 8.599, 0.066], [10.611, 10.611, 9.718], [0.069, 0.778, 12.551], [6.704, 9.624, 5.299], [2.008, 13.885, 9.828], [2.617, 1.408, 8.881], [11.207, 14.508, 8.826], [9.706, 7.029, 4.324], [4.134, 12.276, 1.037], [13.407, 7.004, 2.495], [4.983, 1.658, 1.333], [2.015, 8.093, 12.698], [11.699, 1.726, 4.487], [1.27, 2.224, 1.617], [7.793, 1.982, 3.531], [2.0, 4.082, 11.394], [13.023, 4.452, 14.297], [1.225, 6.456, 5.642], [2.242, 7.399, 0.455], [6.479, 5.725, 9.748], [14.445, 10.665, 0.708], [8.599, 12.596, 6.937], [7.562, 2.966, 13.885], [12.583, 7.128, 9.526], [0.452, 11.347, 2.888], [6.325, 1.759, 8.878], [5.193, 12.288, 7.747], [14.338, 14.416, 6.536], [3.195, 5.301, 0.256], [6.264, 14.37, 12.974], [11.022, 2.757, 6.48], [1.471, 2.815, 5.289], [6.948, 4.777, 0.765], [10.697, 1.257, 1.033], [1.927, 11.457, 6.482], [7.494, 13.13, 2.096], [0.375, 9.986, 7.43], [4.676, 6.893, 10.785], [12.438, 1.731, 12.017], [14.364, 8.898, 12.365], [13.725, 11.965, 10.603], [4.971, 10.957, 4.299], [1.734, 9.559, 3.663], [5.52, 10.491, 12.374], [3.964, 8.332, 7.106], [0.065, 0.422, 2.522], [3.301, 14.097, 4.143], [9.488, 3.751, 12.786], [13.064, 3.99, 11.964], [6.856, 5.487, 5.618], [10.751, 13.674, 12.43], [13.949, 3.466, 8.565], [10.886, 9.916, 1.979], [6.639, 9.146, 1.526], [5.415, 6.021, 14.084], [4.273, 7.168, 3.61], [8.085, 2.602, 7.562], [9.583, 6.357, 7.854], [2.363, 5.755, 3.685]]}}, "run_times": ["melt and quench on a learned NEP in LAMMPS, and an anneal on PET-MAD-S 1.6, 6 runs (100 atoms): 1,259 to 1,589 s each on 4 vCPUs (AMD EPYC).", "r²SCAN+rVV10 relaxation in VASP, 6 runs (100 atoms): 489 to 1,781 s each on 16 vCPUs (AMD EPYC, Intel Xeon).", "r²SCAN response to a field in VASP, 4 runs (100 atoms): 2,040 to 5,217 s each on 16 vCPUs (AMD EPYC).", "r²SCAN+rVV10 force constants in VASP, 4 runs (100 atoms): 863 to 1,242 s each on 16 vCPUs (AMD EPYC, Intel Xeon).", "r²SCAN+rVV10 elastic constants in VASP, 6 runs (100 atoms): 1,107 to 1,756 s each on 16 vCPUs (AMD EPYC, Intel Xeon).", "HSE06 levels in VASP, 4 runs (100 atoms): 156 to 279 s each on 16 vCPUs (AMD EPYC).", "r²SCAN optical spectrum in VASP, 4 runs (100 atoms): 756 to 1,008 s each on 16 vCPUs (AMD EPYC)."]}